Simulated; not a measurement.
{"formula": "Ba3Nb2O5S2", "space_group": "I4/mmm", "property": "relaxed structure and formation energy", "method": {"name": "r²SCAN", "program": "dft", "known_error": "On oxides and halides in our tests, it missed measured formation enthalpies by 0.07 eV per atom and volumes by 1% on average. Its competing phases and elements may have used any of our builds. Put on one zero, their energies agreed within 0.13 meV per atom in nine of ten, but about one magnetic run in fifty ended in another state."}, "notes": ["A learned potential took the relaxation's first steps, and DFT finished it. No distortion of lower symmetry was looked for, except any that an order of spins or orbitals brings, so the crystal may be unstable against one.", "The hull is built from a list of measured and predicted phases of these elements, in the same method. Most of those were relaxed by a learned potential and then loosely by DFT, which in a few left the potential's cell as it was.", "In our tests the cohesive energies of 22 transition metals missed by 0.4 eV per atom on average, and a compound carries its elements' errors in proportion.", "The states at the Fermi level are averaged over about 0.1 eV.", "A label such as Ba1 counts that element's sites, in the structure's order.", "The formation energy is relative to bcc Ba, bcc Nb, O₂ molecules and orthorhombic S₈.", "Our list of phases has no other structure of this formula, so none was compared."], "values": {"formation_energy_eV_per_atom": -2.758, "energy_above_hull_meV_per_atom": 71, "cohesive_energy_eV_per_atom": 6.02, "band_gap_eV": 0.0, "states_at_fermi_level_per_eV_per_atom": 0.21, "unenhanced_sommerfeld_coefficient_mJ_per_K2_per_mol_of_atoms": 0.5, "density_g_per_cm3": 5.86, "volume_Å3_per_atom": 17.53, "magnetic_order": "none", "dimensions_of_bonding": 3, "is_polar": false, "nearest_neighbours_Å": {"Nb–O": 2.0, "Nb–S": 2.58, "Ba–O": 2.9}, "neighbours": {"Ba1": "12 O (8 at 2.90 and 4 at 2.97 Å) [BaO₁₂ cuboctahedron]", "Ba2": "4 O at 2.98 Å and 5 S (4 at 3.00 and 1 at 3.25 Å)", "Nb": "5 O (1 at 2.00 and 4 at 2.10 Å) and 1 S at 2.58 Å [NbO₅S octahedron]", "O1": "2 Nb at 2.00 Å (180° apart) and 4 Ba at 2.97 Å", "O2": "2 Nb at 2.10 Å (180° apart) and 4 Ba (2 at 2.90 and 2 at 2.98 Å)", "S": "1 Nb at 2.58 Å and 5 Ba (4 at 3.00 and 1 at 3.25 Å)"}, "shortest_distances_of_other_pairs_Å": {"Ba–Nb": 3.58}, "lowest_mixture_of_other_formulas": [{"formula": "Ba9Nb10O30", "space_group": "P-1", "share_of_atoms": 0.681, "formation_energy_eV_per_atom": -3.124, "structure_is_from": "the Materials Project"}, {"formula": "BaS", "space_group": "Fm-3m", "share_of_atoms": 0.237, "formation_energy_eV_per_atom": -2.428, "structure_is_from": "the Materials Project"}, {"formula": "BaNb3S6", "space_group": "P6_3/mcm", "share_of_atoms": 0.056, "formation_energy_eV_per_atom": -1.613, "structure_is_by_analogy": true}, {"formula": "BaNb12S16", "space_group": "Cm", "share_of_atoms": 0.027, "formation_energy_eV_per_atom": -1.403, "structure_is_by_analogy": true}], "energy_above_that_mixture_meV_per_atom": 71}, "structure": {"cell": {"a": 4.196, "c": 23.894}, "sites": [["Ba", "2a", 0, 0, 0], ["Ba", "4e", 0, 0, 0.1721], ["Nb", "4e", 0, 0, 0.4162], ["O", "2b", 0, 0, 0.5], ["O", "8g", 0, 0.5, 0.0837], ["S", "4e", 0, 0, 0.3081]], "relaxed_in": "r²SCAN", "before_relaxation": {"source": "a calculated one from the Alexandria database", "space_group": "I4/mmm", "cell": {"a": 4.245, "c": 24.127}, "sites": [["Ba", "2a", 0, 0, 0], ["Ba", "4e", 0, 0, 0.1725], ["Nb", "4e", 0, 0, 0.4157], ["O", "2b", 0, 0, 0.5], ["O", "8g", 0, 0.5, 0.0842], ["S", "4e", 0, 0, 0.3083]]}}, "notes_on_the_results": {"notes": ["Through its 12 O, Ba1 shares faces with 6 Ba and 8 Nb, and corners with 12 Ba. Through its 4 O and 5 S, Ba2 shares faces with 5 Ba and 4 Nb, edges with 4 Ba, and corners with 8 Ba and 1 Nb. Through its 5 O and 1 S, Nb shares faces with 8 Ba, and corners with 1 Ba and 5 Nb (Nb–O–Nb 180°).", "No lower state came from starting with parallel or opposed spins. The first, coarse run had moments, which died in the relaxation.", "Its electrons could fill whole bands, but these overlap the next by at least 1.99 eV."]}, "run_times": {"relaxation_and_ground_state": ["The learned potential PET-MAD, first guess at the structure, which DFT may not use (12 atoms): 16 s on 4 vCPUs (AMD EPYC).", "r²SCAN single point, 8 runs (12 atoms): from 4 s (200 k-points, light settings) to 10 s (144 k-points, spin-polarised, light settings) on 4 vCPUs (AMD EPYC), summing to 58 s.", "r²SCAN single point, 4 runs (24 atoms, spin-polarised, light settings): from 11 s (72 k-points) to 15 s (100 k-points) on 16 vCPUs (AMD EPYC), summing to 51 s.", "r²SCAN relaxation, 2 runs (12 atoms, 243 k-points, spin-polarised, 6 steps): 16 to 19 s each on 16 vCPUs (AMD EPYC).", "r²SCAN single point with band energies (12 atoms, 200 k-points, bands at 106 k-points): 8 s on 16 vCPUs (AMD EPYC).", "Together these used 30 vCPU-minutes."]}}